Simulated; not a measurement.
{"formula": "Ca2ZnSi3", "space_group": "Fmmm", "property": "electric field gradients and quadrupole couplings", "method": {"name": "r²SCAN", "program": "dft", "known_error": "In our tests on 74 crystals, 83 quadrupole couplings of various elements lay typically 10% from the measured ones, and within 25% four times in five, though small ones can be far off."}, "notes": ["The gradients are for atoms at rest. Vzz is the tensor's principal value of largest size. A coupling is the size of eQVzz/h, for the isotope's tabulated quadrupole moment Q (Stone, IAEA, INDC(NDS)-0833, 2021). A site's number counts its element's sites in the structure's order."], "caution": "Some of these results are doubtful; see the notes after them.", "structure": {"cell": {"a": 8.11, "b": 8.718, "c": 14.036}, "sites": [["Ca", "8f", 0.25, 0.25, 0.25], ["Ca", "8h", 0, 0.2449, 0], ["Zn", "8i", 0, 0, 0.3336], ["Si", "8i", 0, 0, 0.1659], ["Si", "16n", 0.2491, 0, 0.4169]], "relaxed_in": "r²SCAN", "starting_structure": "a calculated one, made by putting other elements into a structure from the Materials Project or the Crystallography Open Database and relaxing it with the learned potential PET-OMat"}, "values": {"sites": {"Ca1": {"Vzz_1e21_V_per_m2": 0.55, "asymmetry": 0.56, "isotope": "43Ca", "quadrupole_coupling_size_MHz": 0.542, "highest_NQR_line_MHz": 0.112}, "Ca2": {"Vzz_1e21_V_per_m2": -0.51, "asymmetry": 0.78, "isotope": "43Ca", "quadrupole_coupling_size_MHz": 0.499, "highest_NQR_line_MHz": 0.1}, "Zn": {"Vzz_1e21_V_per_m2": 4.13, "asymmetry": 0.07, "Vzz_axis": "along b", "isotope": "67Zn", "quadrupole_coupling_size_MHz": 12.2, "highest_NQR_line_MHz": 3.65}, "Si1": {"Vzz_1e21_V_per_m2": 1.83, "asymmetry": 0.4}, "Si2": {"Vzz_1e21_V_per_m2": 1.7, "asymmetry": 0.12}}}, "ground_state": {"method": "r²SCAN", "program": "dft", "energy_above_hull_meV_per_atom": 0, "magnetic_order": "none"}, "notes_on_the_results": {"notes": ["At Ca1, Ca2, Si1 and Si2, a coarser mesh of k-points may change the gradient by up to a quarter, or by 0.04 × 10²¹ V/m² where it is small.", "The remaining notes are on the crystal's structure and ground state.", "Learned potentials relaxed some other structures of this formula and put them higher, and DFT didn't calculate them, so one may still be lower."]}, "run_times": {"this_property": ["r²SCAN single point with electric field gradients, 2 runs (12 atoms): 7 s (360 k-points) and 14 s (864 k-points) on 16 vCPUs (AMD EPYC)."]}}